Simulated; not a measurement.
{"formula": "Ca3La2Au4", "space_group": "P2_1/c", "property": "Mössbauer parameters", "of": {"nucleus": "197Au"}, "method": {"name": "r²SCAN", "program": "dft", "known_error": "Those of linear gold(I) were 11 to 38% too small, and those of square-planar gold(III) up to 1.9 mm/s off, most of all where the measured one is near zero."}, "notes": ["Spin–orbit coupling is left out, which can move the gradients at and beside Au. In our tests it moved some heavy elements' by next to nothing, and Bi's in Bi₂Se₃ by over half.", "Where the asymmetry is near 1, the signs and Vzz's axis say little.", "The line was fitted to shifts from −1.47 to +2.45 mm/s, so one outside that range may be further off."], "values": {"sites": {"Au1": {"isomer_shift_mm_per_s": null, "quadrupole_splitting_mm_per_s": -2.32, "Vzz_1e21_V_per_m2": -21.7, "asymmetry": 0.17, "Vzz_axis": "at 21° to its shortest bond (to Au)"}, "Au2": {"isomer_shift_mm_per_s": null, "quadrupole_splitting_mm_per_s": 1.26, "Vzz_1e21_V_per_m2": 10.3, "asymmetry": 0.97, "Vzz_axis": "at 45° to its shortest bond (to Ca)"}}}, "structure": {"cell": {"a": 8.168, "b": 8.274, "c": 7.63, "beta": 110.06}, "sites": [["Ca", "2a", 0, 0, 0], ["Ca", "4e", 0.2515, 0.1745, 0.7575], ["La", "4e", 0.3093, 0.6742, 0.9516], ["Au", "4e", 0.0198, 0.6343, 0.1328], ["Au", "4e", 0.4235, 0.0301, 0.1547]], "relaxed_in": "r²SCAN", "starting_structure": "a calculated one from the Alexandria database"}, "ground_state": {"method": "r²SCAN", "program": "dft", "energy_above_hull_meV_per_atom": 16, "magnetic_order": "none"}, "notes_on_the_results": {"notes": ["The parameters are for atoms at rest. Velocities are for the γ ray of 77.3 keV. The splitting has the sign of eQVzz, for the ground level's tabulated quadrupole moment Q of +547 mb (Stone, IAEA, INDC(NDS)-0833, 2021). A site's number counts its element's sites in the structure's order.", "At Au1 the isomer shift comes out as +7.19 mm/s.", "At Au2 the isomer shift comes out as +6.86 mm/s.", "By Löwdin's projections in the DFT code, Au1's d orbitals hold 9.64 electrons, and dxy + dx²−y² − (dxz + dyz)/2 − dz² is 0.00, with z along the axis of Vzz; Au2's d orbitals hold 9.64 electrons, and dxy + dx²−y² − (dxz + dyz)/2 − dz² is 0.00, with z along the axis of Vzz. These counts move charge from anions to cations, so they compare only between sites with like neighbours, and to about 0.03 electron. A positive imbalance makes Vzz more positive, but uneven p orbitals, which aren't counted, often outweigh it.", "The isomer shift is against a source in Pt, from the density at the nucleus by a straight line that is fitted to the measured shifts of 12 sites. It misses those by nearly a fifth of their range, so the shift isn't given as a value."]}, "run_times": {"this_property": ["r²SCAN single point with electric field gradients (18 atoms, 392 k-points): 56 s on 16 vCPUs (Intel Xeon).", "r²SCAN single point with electric field gradients on a coarser k-mesh as a check (18 atoms, 180 k-points): 88 s on 4 vCPUs (Intel Xeon).", "r²SCAN single point (18 atoms, 180 k-points): 1.9 min on 16 vCPUs (Intel Xeon).", "Together these used 52 vCPU-minutes."]}}